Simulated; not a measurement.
{"formula": "PuS2Br2", "space_group": "C2/m", "property": "effective masses", "method": {"name": "r²SCAN+rVV10 without spin–orbit coupling or phonons, as the bare bands' conductivity masses, averaged over each edge's carriers at 300 K", "program": "The DFT code and BoltzTraP2 26.3.1"}, "notes": ["The layers lie in the ab plane.", "A carrier's mass is the harmonic mean over directions.", "The distance to the next band is the least at one k-point, among the states within 0.1 eV of the edge.", "The moments are held in their order, which a real crystal may have lost at 300 K. Another order, even of nearly the same energy, can halve or double a heavy mass.", "Values are capped at 50 mₑ. A heavier mass is only rough, and the interpolation's noise can make it far too light.", "In reality an actinide's 5f bands are much changed by spin–orbit coupling and by correlation, which are left out, so the figures for any edge that is made of them are only a rough guide.", "The remaining notes are on the crystal's structure and ground state.", "A partly filled 5f shell has several states in r²SCAN, and a calculation can end in one that is up to 0.1 eV per atom above the lowest, with another gap and another ranking of the magnetic orders.", "r²SCAN puts the filled 5f levels of plutonium too high and the empty ones too low, so the real gap may be much wider than r²SCAN's, as it was by 1.5 to 2 eV in our tests of three dioxides.", "r²SCAN+rVV10 can choose the wrong magnetic order, or give one to a crystal that really has none."], "caution": "Some of these results are doubtful; see the notes after them.", "structure": {"cell": {"a": 7.147, "b": 12.669, "c": 6.976, "beta": 111.66}, "sites": [["Pu", "4g", 0, 0.1478, 0], ["S", "4i", 0.1169, 0, 0.3113], ["S", "4i", 0.3051, 0, 0.1516], ["Br", "8j", 0.2618, 0.3068, 0.249]], "relaxed_in": "r²SCAN+rVV10", "starting_structure": "a calculated one from the Alexandria database"}, "values": {"electron_mass_mₑ": "over 50", "electron_masses_by_direction_mₑ": {"along a": 28, "along b": "over 50", "normal to the ab plane": "over 50"}, "electron_mass_within_layers_mₑ": 46, "electron_density_of_states_mass_mₑ": 16, "effective_density_of_conduction_states_at_300_K_per_cm3": 1.7e+21, "distance_to_the_next_conduction_band_of_its_spin_eV": 0.04, "hole_mass_mₑ": 7.9, "hole_masses_by_direction_mₑ": {"at 4° from the normal to the ab plane": 4.3, "at 4° from a": 10, "along b": 19}, "hole_mass_within_layers_mₑ": 13, "hole_density_of_states_mass_mₑ": 9.3, "effective_density_of_valence_states_at_300_K_per_cm3": 7.2e+20, "distance_to_the_next_valence_band_of_its_spin_eV": 0.02}, "ground_state": {"method": "r²SCAN+rVV10", "program": "dft", "energy_above_hull_meV_per_atom": 22, "magnetic_order": "antiferromagnetic", "kind_of_order_is_decided_in_this_method": false}, "notes_on_the_results": {"notes": ["Electrons: 28.5 mₑ along a, 120 along b and 8600 normal to the ab plane, with a harmonic mean of 69. Within the layers the mass runs from 28.5 mₑ along a to 120 along b, with a harmonic mean of 46.0, or 36.3 with the heavier counted as 50. Their density-of-states mass, with all bands and valleys, is 16.4 mₑ. At the edge's own wavevector, the next band of its spin lies 0.18 eV higher. Among the states within 0.1 eV of the edge, that vertical distance falls to about 0.04 eV.", "HSE06 puts a band edge in another valley, so the masses may differ from these.", "The gap of these bands, 0.67 eV, is well under HSE06's, 1.39, so their edges may be other states than the real ones, or have other shapes.", "The magnetic cell is twice as large as the crystal's primitive cell. That folds the bands, so the next band can be the same one, brought from another wavevector.", "The remaining notes are on the crystal's structure and ground state.", "The ground state's moments on plutonium are the spins alone, without the orbital moments that spin–orbit coupling brings. The real moments on plutonium, and their order, may be quite different, or they may vanish.", "The magnetic order is undecided, since the lowest states are too close to rank with confidence."], "on_the_method": {"known_error": "We have no test on magnets or on bands as narrow as its electrons' and holes', whose masses depend strongly on the functional, and whose real carriers often hop as small polarons."}}, "run_times": {"this_property": ["r²SCAN+rVV10 single point with band energies, 5 runs (20 atoms, 80 k-points, spin-polarised): from 40 s (bands at 33 k-points) to 2.0 min (bands at 320 k-points) on 16 vCPUs, summing to 7.5 min.", "BoltzTraP2, band interpolation and Boltzmann transport (20 atoms, 22 bands, 213 irreducible k-points): 5 s on 4 vCPUs (AMD EPYC).", "Together these used 2.0 vCPU-hours."]}}